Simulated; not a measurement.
{"series": "Guests put into the same voids of amorphous Ru₅₀Ti₅₀, in which only the guest changes", "guest": "Pt", "host": "amorphous Ru₅₀Ti₅₀", "what": "One extra Pt atom, put in turn into each cell's roomiest void and the roomiest that lies 4.5 Å or more from that, and the lowest way that was found out of the place in which it comes to rest. That can be the site of a host atom, which it has pushed away. These are single hops, often uphill or with neighbours moving too, and not a path across the film.", "method": "Plane-wave PAW DFT in our DFT code, in neutral cells at the host's own lattice, with a Gaussian smearing of 0.1 eV and no vibrational terms. r²SCAN relaxed the atoms to about 0.025 eV/Å, and ran climbing-image elastic bands to 0.06, at the one k-point (¼, ¼, ¼) and without the program's default test that a top has only one unstable direction. Its energies are single points with a search for lower electronic states, on a shifted 2×2×2 mesh, with a smooth cutoff centred on 570 eV, and are extrapolated to no smearing. PBEsol and RPBE have the same structures, scaled to the host's volume in that functional, with no relaxation or search of their own, so a very low barrier can come out negative. They start from r²SCAN's state, or for a foreign guest from V to Ni afresh, with a moment on it.", "search": "The learned potential PET-MAD-S 1.6 let the guest fall, up to six times, to any lower state that it found within 2 Å or behind a barrier under 0.3 eV. It then pulled it in up to 16 directions until it rested in a well 2 Å or more away, and relaxed up to six of those paths. r²SCAN ran up to four of the lowest. From r²SCAN's start, another learned potential then made bands to up to 32 points around the guest, and r²SCAN ran up to three of the lowest. Where r²SCAN met a lower start, both searches proposed again from there, for up to six rounds in all. r²SCAN's lowest band from the last start that moves the guest 1.8 Å or more is given, with any that ends in a well preferred. In 1 of the voids a like guest's result pointed to a much lower path or site, so its path, or its whole structure with this guest in its place, was tried too, with more rounds from any lower start. ", "definitions": "The solution energy is the cell's with the guest, less the host's and that of an atom of the guest's element. Where the host relaxed to a lower state once the guest was taken out, that state is the reference (host_settled_by_eV). The barrier is the path's top over its start, and the top over the element is the sum of those two. Any settling of the glass along the path counts in its top and end. An element's reference is its crystal, relaxed in each functional: face-centred cubic Pt. A rate is (kT/h) exp(−barrier/kT), with that prefactor assumed, for a guest that is already at the start. It ignores the hop back, and so is no rate of diffusion. Neighbours lie within 0.45 Å of the sum of the two covalent radii. Charges and volumes are Bader's, and are null where the program warned of unstable basins at or beside the guest, and for Be, whose charges proved erratic. Moments are Hirshfeld's, and in a host that is otherwise no magnet a small one on the cell alone may be an artefact. atoms_near lists those within 3.6 Å of the guest, by their x, y and z from it in Å. band is at the one k-point, and gives each image's distance of the guest from its start in Å, and its energy in eV. Of the other bands, an unfinished one was usually stopped as too high, so its top is no saddle, and one to no well ends under 0.05 eV below its top. band's_warnings are the program's own codes. estimated_change_at_a_relaxed_volume_eV comes from the pressures and the bulk modulus, and isn't included in any value.", "lab_check": "This missed its check. In 16 scored cases in glasses of metals alone, the main method's mean barrier was on average 48% from the measured activation energy of diffusion (Hahn et al., 1987; Dörner and Mehrer, 1991; Sharma et al., 1994; Faupel et al., 2003; Rigoni et al., 2024), and too low in all, where our mark was 20%. So these single hops' barriers and rates shouldn't be taken for those of long-range diffusion. Changes between guests in one glass were off by a mean of 0.18 eV, or 65% of their measured size, and 8 of the 8 over 0.3 eV had the right sign. Ag's mean barrier in CuZr was 32% over a doubtful measurement that we had set aside beforehand. No solution energy was checked.", "known_errors": "Sites differ, so in nitrides and carbides a case's mean solution energy has a standard error of about 0.24 eV (34% of its typical size), and its mean barrier one of 0.23 eV (18%). In other hosts those are 0.16 eV (26%) and 0.18 eV (16%). A missed path leaves a barrier too high, and a missed site leaves a solution energy too high and usually its barrier too low. A settling of the glass that no run exposed counts as binding, and leaves a solution energy too low. The later rounds of the search lowered the first round's top by over 0.1 eV in 161 of 791 voids. In 5% of hops the motion across the top is chiefly the host's, so the barrier of the guest's own step may differ. In 15 cases, a search twice as hard from another seed moved 90 solution energies by a mean of 0.24 eV (31% of their mean size): 22 down and 14 up by over 0.1 eV, and at worst by 2.0. It moved 88 barriers by a mean of 0.29 eV (22% of their mean size): 22 down and 24 up by over 0.1 eV, and at worst by 2.5. It moved those 15 cases' mean barriers by a mean of 0.16 eV (12% of their mean size). Going from the one k-point to the mesh moved 1309 barriers of voids and vacancies by a mean of 0.05 eV (5% of their mean size), and a 3×3×3 mesh then moved 16 voids' barriers by a mean of 0.02 eV (1% of their mean size). VASP's r²SCAN, on the same structures, differed from 23 barriers by a mean of 0.005 eV (0.5% of their mean size). The test of a top's order left 13 voids' barriers unchanged, 12 of them in metallic glasses. Three more, in trial cells of nitrides, gave no comparison, as the repeat found a lower start. No larger cell was tried.", "the_host": {"cells": "3 periodic cells with no surface, chosen from four or five for a low energy and no strong Bragg peak, though so small a cell can be partly ordered or demixed. Learned potentials quenched them from the melt (NEP89, under 1 GPa, at about 100 K/ps; PET-MAD-S 1.6 at about 100 and 2000 K/ps). The learned PET-MAD-S 1.6 annealed each briefly and kept whichever of 510 or more local disturbances, swaps of unlike atoms among them, lowered it, and r²SCAN relaxed it to about zero stress. Such a glass can still settle further, and a deposited film can be more porous, less pure or crystalline.", "atoms_in_a_cell": {"Ru": 50, "Ti": 50}, "in_r²SCAN_without_spin": {"density_g_cm3": 8.17, "one_cell's_rough_bulk_modulus_GPa": 200, "states_at_the_Fermi_level_per_eV_and_atom": 0.7, "mean_Bader_charges_e": {"Ru": -1.29, "Ti": 1.29}}}, "over_the_voids": {"solution_energy_eV": {"count": 5, "mean": {"r²SCAN": -1.2, "PBEsol": -1.16, "RPBE": -1.09}, "r²SCAN's_range": [-1.81], "r²SCAN's_standard_error": 0.23, "methods'_agreement_beyond_0.05_eV": {"on_each_member's_sign": {"agree": 5, "disagree": 0}, "on_each_pair's_order": {"agree": 10, "disagree": 0}}}, "barrier_eV": {"count": 4, "mean": {"r²SCAN": 1.27, "PBEsol": 1.38, "RPBE": 1.19}, "r²SCAN's_range": [0.93, 1.61], "r²SCAN's_standard_error": 0.18, "methods'_agreement_beyond_0.05_eV": {"on_each_member's_sign": {"agree": 4, "disagree": 0}, "on_each_pair's_order": {"agree": 5, "disagree": 0, "too_close_to_tell": 1}}}, "top_over_the_element_eV": {"count": 4, "mean": {"RPBE": 0.16}, "r²SCAN's_standard_error": 0.17, "methods'_agreement_beyond_0.05_eV": {"on_each_member's_sign": {"agree": 3, "disagree": 0, "too_close_to_tell": 1}, "on_each_pair's_order": {"agree": 6, "disagree": 0}}}}, "voids": [{"cell": 1, "solution_energy_eV": {"PBEsol": -0.53, "RPBE": -0.52}, "barrier_eV": {"PBEsol": 1.21, "RPBE": 1.03}, "top_over_the_element_eV": {"PBEsol": 0.68, "RPBE": 0.51}, "end_over_start_eV": {"PBEsol": 0.89, "RPBE": 0.77}, "log10_of_the_hop's_rate_per_s": {"100 °C": {"r²SCAN": -0.5, "PBEsol": -3.4, "RPBE": -1.1, "spread": 2.9}, "400 °C": {"r²SCAN": 5.7, "PBEsol": 4.1, "RPBE": 5.4, "spread": 1.6}}, "in_r²SCAN": {"start's_distance_from_the_void_Å": 0.4, "at_the_start": {"neighbours": {"Ru": {"count": 6, "shortest_Å": 2.59, "mean_Å": 2.76}, "Ti": {"count": 6, "shortest_Å": 2.39, "mean_Å": 2.78}}, "charge_e": -1.3, "volume_Å³": 19.4, "moment_μB": 0.0, "atoms_near": "Ti 0.42 0.35 2.33; Ti -1.17 2.06 -0.72; Ru 2.39 -0.99 -0.16; Ti -1.80 -1.66 0.94; Ti 0.88 -0.69 -2.38; Ru -1.93 -0.83 -1.66; Ru 0.09 -2.60 -0.67; Ru 1.20 1.76 -1.91; Ru 0.91 2.62 0.72; Ru -1.64 1.60 1.78; Ti 0.96 -2.46 1.85; Ti 3.06 1.38 0.00"}, "host_atoms_displaced_over_1_Å_at_the_start": {}, "rise_in_the_cell's_pressure_on_insertion_GPa": 2.05, "estimated_change_at_a_relaxed_volume_eV": {"solution_energy": -0.1, "barrier": -0.03}, "at_the_top": {"neighbours": {"Ru": {"count": 3, "shortest_Å": 2.57, "mean_Å": 2.73}, "Ti": {"count": 5, "shortest_Å": 2.37, "mean_Å": 2.58}}, "charge_e": -1.41, "volume_Å³": 21.6, "moment_μB": 0.0, "atoms_near": "Ti -0.43 -1.89 1.36; Ti 0.39 2.28 -0.83; Ti 1.69 0.72 1.79; Ru -0.40 -0.45 -2.50; Ti -2.29 1.18 -0.01; Ru 1.43 -2.27 -0.69; Ru -0.39 2.22 1.75; Ti 2.03 -0.18 -2.13; Ru -1.03 -3.06 -1.25; Ti -1.37 0.17 3.18; Ru 3.45 -0.50 0.04; Ru -3.03 -1.43 -1.03"}, "moving_most_across_the_top": "the guest", "at_the_end": {"neighbours": {"Ru": {"count": 6, "shortest_Å": 2.55, "mean_Å": 2.9}, "Ti": {"count": 5, "shortest_Å": 2.37, "mean_Å": 2.7}}, "charge_e": -1.36, "volume_Å³": 21.3, "moment_μB": 0.0}, "jump_Å": 2.07, "neighbours_left_behind": 6, "other_atoms_that_moved_over_1_Å": [], "band": [[0.0, 0.0], [0.2, 0.2], [0.5, 0.4], [0.9, 0.69], [1.4, 0.97], [1.8, 0.82], [2.1, 0.75]], "other_bands'_tops_eV": ["0.97", "1.19", "1.17 (unfinished)", "1.19 (unfinished)", "1.58 (unfinished)"], "moved_with_spin": false, "rise_in_the_cell's_pressure_from_start_to_top_GPa": 0.26}}, {"cell": 1, "took_the_site_of_a_host_atom": "Ti", "solution_energy_eV": {"r²SCAN": -1.26, "PBEsol": -1.16, "RPBE": -1.13}, "barrier_eV": {"r²SCAN": 1.61, "PBEsol": 1.63, "RPBE": 1.44}, "top_over_the_element_eV": {"PBEsol": 0.46, "RPBE": 0.31}, "end_over_start_eV": {"r²SCAN": 1.31, "PBEsol": 1.25, "RPBE": 1.15}, "log10_of_the_hop's_rate_per_s": {"100 °C": {"r²SCAN": -8.9, "PBEsol": -9.1, "RPBE": -6.6, "spread": 2.5}, "400 °C": {"r²SCAN": 1.1, "PBEsol": 1.0, "RPBE": 2.4, "spread": 1.4}}, "in_r²SCAN": {"start's_distance_from_the_void_Å": 4.1, "at_the_start": {"neighbours": {"Ru": {"count": 5, "shortest_Å": 2.77, "mean_Å": 2.92}, "Ti": {"count": 9, "shortest_Å": 2.56, "mean_Å": 2.93}}, "charge_e": -1.52, "volume_Å³": 22.6, "moment_μB": 0.0, "atoms_near": "Ti -0.41 2.53 -0.03; Ti -2.33 -0.01 -1.31; Ti -0.81 -1.10 2.37; Ru 2.42 -0.95 -0.97; Ti 2.19 -0.52 1.65; Ru -2.10 -1.82 0.39; Ru 0.73 -2.60 1.17; Ru 2.05 2.10 0.37; Ti 1.65 1.35 -2.07; Ti 0.63 -2.64 -1.41; Ti 0.48 1.58 2.59; Ru -0.80 1.69 -2.51; Ti -0.12 -0.75 -3.14; Ti -2.69 0.79 1.61"}, "host_atoms_displaced_over_1_Å_at_the_start": {"Ru": 1, "Ti": 1}, "rise_in_the_cell's_pressure_on_insertion_GPa": 1.84, "estimated_change_at_a_relaxed_volume_eV": {"solution_energy": -0.08, "barrier": -0.06}, "at_the_top": {"neighbours": {"Ru": {"count": 3, "shortest_Å": 2.73, "mean_Å": 2.74}, "Ti": {"count": 6, "shortest_Å": 2.47, "mean_Å": 2.63}}, "charge_e": -1.57, "volume_Å³": 22.4, "moment_μB": 0.0, "atoms_near": "Ti 0.46 -1.77 1.65; Ti -0.96 -0.58 -2.26; Ti 1.08 2.14 -0.85; Ti 1.65 1.07 1.75; Ru -1.80 1.81 -0.96; Ru -0.80 -2.60 -0.32; Ru -0.58 2.36 1.27; Ti 1.53 -1.92 -1.27; Ti -1.83 0.05 2.16; Ru 0.81 1.12 -3.19"}, "moving_most_across_the_top": "the guest", "at_the_end": {"neighbours": {"Ru": {"count": 4, "shortest_Å": 2.63, "mean_Å": 2.75}, "Ti": {"count": 8, "shortest_Å": 2.48, "mean_Å": 2.85}}, "charge_e": -1.69, "volume_Å³": 22.7, "moment_μB": 0.0}, "jump_Å": 2.68, "neighbours_left_behind": 7, "other_atoms_that_moved_over_1_Å": ["Ti 1.8", "Ti 1.8", "Ru 1.5", "Ru 1.2", "Ti 1.2", "Ru 1.1"], "band": [[0.0, 0.0], [0.0, 0.25], [0.1, 0.14], [0.1, 0.16], [0.2, 0.25], [0.3, 0.31], [0.1, 0.84], [0.8, 1.17], [1.8, 1.61], [2.2, 1.41], [2.7, 1.27]], "other_bands'_tops_eV": ["2.11", "2.14 (unfinished)", "2.33 (unfinished)", "2.40 (unfinished)"], "moved_with_spin": false, "rise_in_the_cell's_pressure_from_start_to_top_GPa": 0.58}}, {"cell": 2, "no_barrier": "The cell crystallised along this path.", "doubts": ["Some of these results are doubtful; see the notes after them."], "solution_energy_eV": {"r²SCAN": -1.5, "PBEsol": -1.32, "RPBE": -1.3}, "host_settled_by_eV": {"r²SCAN": 0.66}, "in_r²SCAN": {"start's_distance_from_the_void_Å": 1.2, "at_the_start": {"neighbours": {"Ru": {"count": 6, "shortest_Å": 2.61, "mean_Å": 2.76}, "Ti": {"count": 5, "shortest_Å": 2.55, "mean_Å": 2.7}}, "charge_e": -1.48, "volume_Å³": 21.4, "moment_μB": 0.0, "atoms_near": "Ti 0.52 -2.32 -0.92; Ti -0.87 -0.77 2.28; Ru -2.00 1.56 0.58; Ru 1.45 0.27 -2.24; Ru 2.56 0.94 -0.14; Ti 2.06 -1.21 1.39; Ru -0.36 2.16 -1.74; Ti 0.58 2.67 0.63; Ti -2.47 -1.35 -0.01; Ru -1.01 -0.86 -2.49; Ru 1.20 0.99 2.51; Ti -2.79 1.21 -1.82"}, "host_atoms_displaced_over_1_Å_at_the_start": {"Ru": 1}, "rise_in_the_cell's_pressure_on_insertion_GPa": 1.66, "estimated_change_at_a_relaxed_volume_eV": {"solution_energy": -0.08}}, "notes_on_the_results": {"doubts": ["The host settled by 0.7 eV around this guest, so its cell is no longer quite the one that other guests met."]}}, {"cell": 2, "no_barrier": "The cell has largely crystallised around this guest, so this place gives no value."}, {"cell": 3, "took_the_site_of_a_host_atom": "Ti", "solution_energy_eV": {"r²SCAN": -1.81, "PBEsol": -1.84, "RPBE": -1.63}, "barrier_eV": {"PBEsol": 1.63, "RPBE": 1.39}, "top_over_the_element_eV": {"PBEsol": -0.21, "RPBE": -0.24}, "end_over_start_eV": {"PBEsol": 0.55}, "log10_of_the_hop's_rate_per_s": {"100 °C": {"r²SCAN": -7.9, "PBEsol": -9.1, "RPBE": -5.9, "spread": 3.2}, "400 °C": {"r²SCAN": 1.6, "PBEsol": 1.0, "RPBE": 2.7, "spread": 1.7}}, "in_r²SCAN": {"start's_distance_from_the_void_Å": 1.5, "at_the_start": {"neighbours": {"Ru": {"count": 4, "shortest_Å": 2.56, "mean_Å": 2.87}, "Ti": {"count": 8, "shortest_Å": 2.49, "mean_Å": 2.88}}, "charge_e": -1.59, "volume_Å³": 23.2, "moment_μB": 0.0, "atoms_near": "Ti 1.92 -0.15 -1.58; Ru -0.52 -2.22 1.18; Ti -2.07 1.41 -0.75; Ti -0.37 2.08 1.56; Ru 1.15 2.42 -0.91; Ti -1.79 -1.47 -1.70; Ti 1.09 -0.84 2.54; Ru -0.21 0.62 -2.85; Ti -2.80 -0.50 1.20; Ti 2.66 1.29 1.07; Ru 2.92 -1.13 0.44; Ti 1.13 -2.98 -0.91"}, "host_atoms_displaced_over_1_Å_at_the_start": {"Ru": 2, "Ti": 4}, "rise_in_the_cell's_pressure_on_insertion_GPa": 0.98, "estimated_change_at_a_relaxed_volume_eV": {"solution_energy": -0.02, "barrier": -0.07}, "at_the_top": {"neighbours": {"Ru": {"count": 3, "shortest_Å": 2.67, "mean_Å": 2.92}, "Ti": {"count": 6, "shortest_Å": 2.52, "mean_Å": 2.7}}, "charge_e": -1.54, "volume_Å³": 23.8, "moment_μB": 0.0, "atoms_near": "Ti 2.08 0.75 -1.21; Ti -1.79 -0.66 -1.71; Ru -1.36 0.52 2.24; Ti -1.45 2.19 -0.53; Ti 1.57 -2.18 -0.67; Ti -1.96 -1.77 0.98; Ti 1.07 -0.29 2.60; Ru 0.08 1.37 -2.60; Ru 3.03 -0.45 0.74; Ru -0.52 -3.23 -0.98; Ti 0.08 2.96 1.72; Ru 0.16 -1.65 -3.11; Ru 1.43 3.18 -0.61"}, "moving_most_across_the_top": "the guest", "at_the_end": {"neighbours": {"Ru": {"count": 4, "shortest_Å": 2.56, "mean_Å": 2.86}, "Ti": {"count": 7, "shortest_Å": 2.51, "mean_Å": 2.71}}, "charge_e": -1.78, "volume_Å³": 22.7, "moment_μB": 0.0}, "jump_Å": 2.49, "neighbours_left_behind": 7, "other_atoms_that_moved_over_1_Å": ["Ru 2.2", "Ti 1.5", "Ti 1.0"], "band": [[0.0, 0.0], [0.1, 0.27], [0.3, 1.15], [0.2, 1.45], [0.3, 1.49], [0.8, 1.63], [1.7, 1.15], [2.3, 0.51], [2.5, 0.35], [2.4, 0.5], [2.5, 0.33]], "other_bands'_tops_eV": ["1.63", "2.85", "2.13 (unfinished)", "2.13 (unfinished)", "2.22 (unfinished)", "2.89 (unfinished)"], "moved_with_spin": false, "rise_in_the_cell's_pressure_from_start_to_top_GPa": 0.99}}, {"cell": 3, "solution_energy_eV": {"r²SCAN": -0.91, "PBEsol": -0.95, "RPBE": -0.86}, "barrier_eV": {"r²SCAN": 0.93, "PBEsol": 1.05, "RPBE": 0.91}, "top_over_the_element_eV": {"r²SCAN": 0.01, "PBEsol": 0.1, "RPBE": 0.04}, "end_over_start_eV": {"r²SCAN": 0.82, "PBEsol": 0.92, "RPBE": 0.79}, "log10_of_the_hop's_rate_per_s": {"100 °C": {"r²SCAN": 0.4, "PBEsol": -1.2, "RPBE": 0.6, "spread": 1.8}, "400 °C": {"r²SCAN": 6.2, "PBEsol": 5.3, "RPBE": 6.4, "spread": 1.1}}, "host_settled_by_eV": {"r²SCAN": 0.29}, "in_r²SCAN": {"start's_distance_from_the_void_Å": 1.1, "at_the_start": {"neighbours": {"Ru": {"count": 6, "shortest_Å": 2.7, "mean_Å": 2.84}, "Ti": {"count": 6, "shortest_Å": 2.52, "mean_Å": 2.7}}, "charge_e": -1.4, "volume_Å³": 20.4, "moment_μB": 0.0, "atoms_near": "Ti 2.21 -0.06 -1.22; Ti -2.12 -1.44 -0.19; Ti -0.02 1.42 2.25; Ti 0.44 -1.96 1.75; Ru -0.11 2.69 -0.06; Ru -2.43 1.03 0.56; Ti -1.77 1.23 -1.72; Ru 1.28 -2.36 -0.74; Ru 2.54 -0.33 1.31; Ru 0.47 1.47 -2.47; Ti -0.10 -1.23 -2.73; Ru -1.60 -0.99 2.44"}, "host_atoms_displaced_over_1_Å_at_the_start": {"Ru": 1, "Ti": 1}, "rise_in_the_cell's_pressure_on_insertion_GPa": 1.56, "estimated_change_at_a_relaxed_volume_eV": {"solution_energy": -0.04, "barrier": -0.03}, "at_the_top": {"neighbours": {"Ru": {"count": 5, "shortest_Å": 2.69, "mean_Å": 2.81}, "Ti": {"count": 6, "shortest_Å": 2.45, "mean_Å": 2.78}}, "charge_e": -1.4, "volume_Å³": 21.6, "moment_μB": 0.0, "atoms_near": "Ti 1.12 -1.55 -1.53; Ti -1.41 -0.92 1.84; Ti -0.66 2.53 0.03; Ti 2.08 1.04 1.21; Ru -2.24 -1.06 -1.04; Ru 1.52 2.05 -1.00; Ru -0.23 0.81 -2.67; Ru 2.21 -1.59 0.90; Ru -1.27 1.48 2.18; Ti -0.82 -3.04 -0.35; Ti -2.49 1.26 -1.80"}, "moving_most_across_the_top": "the guest", "at_the_end": {"neighbours": {"Ru": {"count": 5, "shortest_Å": 2.62, "mean_Å": 2.81}, "Ti": {"count": 6, "shortest_Å": 2.48, "mean_Å": 2.71}}, "charge_e": -1.45, "volume_Å³": 21.2, "moment_μB": 0.0}, "jump_Å": 2.34, "neighbours_left_behind": 5, "other_atoms_that_moved_over_1_Å": ["Ti 1.6"], "band": [[0.0, 0.0], [0.3, 0.13], [0.6, 0.35], [1.1, 0.45], [1.5, 0.64], [1.8, 0.82], [2.0, 0.86], [2.3, 0.8]], "other_bands'_tops_eV": ["0.86", "1.17 (unfinished)", "1.19 (unfinished)", "1.48 (unfinished)", "1.52 (unfinished)"], "moved_with_spin": false, "rise_in_the_cell's_pressure_from_start_to_top_GPa": 0.45}}], "run_times": ["a search for paths on the learned potential PET-MAD-S 1.6 (101 atoms): 3,485 s on 16 vCPUs (AMD EPYC).", "r²SCAN relaxations and elastic bands in our DFT code, for a guest in a void, 21 runs (101 atoms): 38 to 207 s each on one H100.", "searches for saddles and their ends with a learned potential, and not DFT, 12 runs (101 atoms): 46 to 194 s each on one shared H100.", "searches for lower electronic states, and single points in r²SCAN, PBEsol and RPBE, in our DFT code, 9 runs (100 to 101 atoms): 41 to 147 s each on one H100.", "a search for paths on the learned potential PET-MAD-S 1.6, 2 runs (101 atoms): 1,685 to 2,324 s each on 4 vCPUs (AMD EPYC, Intel Xeon).", "r²SCAN relaxation of an element's crystal in our DFT code (1 atoms): 10 s on 8 vCPUs (AMD EPYC).", "PBEsol relaxation of an element's crystal in our DFT code (1 atoms): 7 s on 8 vCPUs (AMD EPYC).", "RPBE relaxation of an element's crystal in our DFT code (1 atoms): 7 s on 8 vCPUs (AMD EPYC).", "searches for lower electronic states, and single points in r²SCAN, PBEsol and RPBE, in our DFT code, 3 runs (100 atoms): 1,428 to 1,754 s each on 16 vCPUs (AMD EPYC)."]}